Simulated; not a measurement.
{"title": "Selective deposition: Ru(EtCp)₂ [bis(ethylcyclopentadienyl)ruthenium] on a layer of the inhibitor hexyne [3-hexyne] on bare Mo(110)", "layer": {"each_molecule_binds_by": "hexyne → C₆H₉* + ½ H₂", "molecules_in_the_full_cell": 5, "molecules_per_nm2": 3.3, "note": "The layer is taken as given here, whether or not it would form and last at a process's temperature."}, "notation": "A star marks what is bound to the surface, and an inhibitor's group is written as its formula in square brackets.", "series": [{"series": "Selective deposition: Ru(EtCp)₂ [bis(ethylcyclopentadienyl)ruthenium] on a layer of hexyne [3-hexyne] on each surface", "what_changes": "the surface"}, {"series": "Selective deposition: each precursor on a layer of hexyne [3-hexyne] on bare Mo(110)", "what_changes": "the precursor"}, {"series": "Selective deposition: Ru(EtCp)₂ [bis(ethylcyclopentadienyl)ruthenium] on a layer of each inhibitor on bare Mo(110)", "what_changes": "the inhibitor"}], "method": {"slab": "The slab was cut from the bulk crystal, with 4 atomic layers. The lowest 2 are held at the bulk's places. Its pattern was then repeated in a wider cell. Learned potentials proposed the layer's packing. For this record DFT relaxed all but the 44 held atoms of the slab's 163 (Mo₈₈C₃₀H₄₅), in a periodic cell of 12.96 by 13.34 Å at 117° (1.54 nm²) that is 30 Å high. Those atoms and that height are the full layer's.", "dft": "Plane-wave PAW DFT, with a cutoff of 510 eV (around which the plane waves fade out), a 2×2 mesh of k-points shifted from Γ by 0.5 and 0.5 of a step, Gaussian smearing of 0.2 eV and a dipole correction. Each gas is one molecule in a box, at the same cutoff. Structures were converged on r²SCAN+rVV10's own forces, to 0.05 eV/Å, or at worst 0.1, unless a doubt says otherwise, by our optimiser, in which a learned potential only chooses the next point. Each energy is then a single point with a search for lower electronic states, magnetic ones included. The values in optB88-vdW and rev-vdW-DF2 are such single points on r²SCAN+rVV10's structures, and not those methods' own minima or saddles.", "search": "The structures were proposed by the potential PET-MAD (PET-MAD-S 1.6, learned from r²SCAN without spin), with D3(BJ) added. For binding, the whole precursor was dropped on the layer from up to 30 starts, and the lowest were briefly annealed with the layer. A reaction's own start counts as bound too, unless the potential's way in to it has a hump that would hinder it. A lower start behind such a hump is noted, or listed as a reaction if it binds by over 1.8 eV. Each search's energies count from the lowest, in DFT, of a few forms of the layer alone, among them any lower one that it had itself made. These reactions were searched, unless a note says otherwise: the sort that is fastest on the clean face and up to two others, at the roomiest places that the layer leaves, and the likeliest of a few sorts of attack on the inhibitor. For each, the precursor was lowered into the layer from up to 30 starts, held with its bonds half made, and annealed. The lowest structures were climbed to saddles, or scanned along those bonds. Where the top was low, the precursor was also drawn back out by stages, to look for a higher point on its way in. DFT then converged the best path's top and its products, but didn't follow the path between them. A saddle has a negative curvature in DFT along the reacting bonds, and may have soft unstable motions besides. Where none was reached, the top is a structure that springs held, without the springs' energy, which can lie above or below the true saddle. Where the way in has a top too, the values are for the one whose free energy at 500 K is estimated to be higher, and each rate takes whichever is higher by its own method and temperature. A second learned potential also annealed some of the best structures, and its structure is used where DFT found that clearly lower. A lower pose or path, or another reaction altogether, may exist.", "states": "All of these are r²SCAN+rVV10's, unless a key names another method. An atom's number is its place in the cell, and a bonded neighbour is any atom within about 1.3 times the sum of the covalent radii, which at a saddle can be a mere contact. Energies count from the surface before the step, with any arriving gas far away. The dipole is the whole cell's, and is positive where its positive end is on top. The room above a site is the mean distance to the inhibitors' nearest heavy atom from points 1.5, 3 and 4.5 Å above it, each counted up to 6 Å. Positions are those of the precursor and the atoms that hold it, with the vacuum along +z.", "rates": "Rates are by transition-state theory, from each named method's energies on r²SCAN+rVV10's structures, with a value for each temperature. The spread is the range of the methods' logarithms. rev-vdW-DF2 and optB88-vdW are close kin, so their agreement shows little. Gases are ideal, with their translation, rigid rotation, symmetry number and spin. Estimated vibrations come from a rule of ours, which turns a gas's rigid motions into soft vibrations and is fitted to calculated ones, so their prefactors are only typical ones. On 919 calculated states, most of them outside that fit, it misses the free energy's thermal part by 12% on average (about 13-fold in a rate at 280 °C), and by far more with bulky ligands, so it's shifted to match a like calculated state where there is one. For a bulky precursor that is bonded or reacting on an insulator's layer, that shift instead comes from fits of ours to how tightly its structure is held, made on about 4,000 calculated states. With each face left out in turn, they miss those states' thermal part by 5% on average (about threefold in a rate at 250 °C). They're less sure in the most crowded states, and at a top that is no saddle. On a conductor's layer the same fits are used, and are less sure, since they were made on insulators. They're corrected there by half of their mean miss on the clean face, for that precursor or else for others. Every site is taken to cover 0.2 nm², to match the calculated one, to ignore its neighbours and to trap each molecule that strikes it while it's empty. Desorption follows from that by detailed balance. “At once” marks a constant over kT/h, about 10¹³ s⁻¹, where this theory fails and no spread is given. A reaction's rate is how fast an unreacted site is converted for good, if that were its only reaction. A product can fall back until its by-product leaves, or until a further step uses it up, which is assumed to take a second. Only the time that a site spends unreacted is counted, so a rate can exceed that step's. An H atom that splits off an arriving molecule on a metal is assumed not to return. The rate includes the wait for a molecule, so it can't exceed the collisions, and methods that all reach that limit may still differ on the barrier. Tunnelling, other conformers and a weakly bound molecule's free gliding are left out, so the spread isn't the whole error. These are single steps on an ideal face, and not rates of growth."}, "known_errors": ["This method's transition states missed our check against measurements: r²SCAN+rVV10 put 18 of 19, mostly of small molecules on silicon and metals, lower against the gas than experiments do, and was off by 0.38 eV on average (76% of their mean size, or 3.7 decades in a rate at 250 °C), and rev-vdW-DF2 by 0.30 eV (59%). A second check judged r²SCAN+rVV10's mean errors by pass marks that we fixed beforehand. Its measurements are mostly of small molecules, and its desorptions mostly of weakly bound ones, near 200 K. The 55 free-energy barriers to desorption from metals were 22% off, mostly too high, which passes, but is no better than guessing one value for all (rev-vdW-DF2 was 30% off, mostly too low, and misses). Without Au and Ag r²SCAN+rVV10's error is 32%, which would miss. The 31 on bare oxides and graphite were 18% off, which passes (rev-vdW-DF2 was 29% off, and misses). The 20 prefactors of desorption were 1.5 decades off, mostly too high, which only just passes, but is no better than guessing one value for all. The 16 free-energy barriers to a first reaction on metals were 26% off, mostly too low, which misses (rev-vdW-DF2 was 26% off, mostly too low, and misses). The 14 free-energy barriers to a layer's decomposition on metals were 51% off, mostly too high, which misses, and is no better than guessing one value for all (rev-vdW-DF2 was 50% off, and misses). The worst was four times too high, in a perfect layer that left its fragments no free site, and 3 more layers gave no value. The 10 chances that a precursor reacts at a collision were 4.2 decades off, too high in 8, which misses, and is no better than guessing one value for all (rev-vdW-DF2 was 4.0 decades off, too high in 8, and misses). About half of those references are our estimates from the dose that saturates a face, whereas the calculation is for its best site. The 12 chances that H₂ or CH₄ reacts at a collision with a metal were 1.6 decades off, too high in 12, which passes (rev-vdW-DF2 was 1.0 decades off, too high in 10, and passes). The 43 full layers' densities were 27% off, which misses. On metals the outcome was right for 42 of 43 molecules that react on heating, and 18 of 27 that leave whole, which misses. Another 5 of its slowest cases hadn't ended. No rate was checked for a precursor of Mo, Ru or Hf, on a native oxide, or for any precursor on a layer.", "The layer is one packing in a small periodic cell, on an ideal slab, and a missing molecule repeats in every cell. A real layer has a range of gaps, and boundaries and dirt, and can spread aside to make room. A co-reactant can also change it, as by hydrolysing a silane's remaining ligands. So these numbers don't say whether a real film grows. No barrier in a layer has been checked against a measurement.", "Forty cases on layers were searched again, from another seed and with twice the effort. In r²SCAN+rVV10, 76 bound states moved by 0.06 eV on average (5% of the binding), and three were lower by 0.2 to 0.9 eV. 126 reactions' tops moved by 0.15 eV (13% of their mean distance from the gas's level): 12 were lower by 0.2 to 1.3 eV, and 14 higher by 0.2 to 1.0. So the fastest rate at 250 °C moved over a hundredfold on 17 of 75 faces. Both searches share their potentials and their rules for sites, and can miss the same path.", "Outside the rates, energies are electronic ones, extrapolated to no smearing, with no zero-point, thermal or entropy terms and no spin–orbit coupling. They hold for this slab and coverage, and the slab's size wasn't varied for this case.", "These are calculated steps on ideal slabs, and no forecast of whether or where a film grows, even where the methods agree. A rule that we built on such steps called 22 of 50 published cases of selective deposition rightly (44%), where always saying “no selectivity” gets 25."], "on_the_full_layer": {"the_layer_alone": {"room_above_the_roomiest_site_Å": 2.3, "work_function_eV": 3.39, "dipole_e_Å": 1.23}, "binding": {"value": {"quantity": "adsorption energy of the whole precursor, which is negative where it binds", "eV": {"r²SCAN+rVV10": -0.81, "optB88-vdW": -0.98, "rev-vdW-DF2": -0.7}, "agreement": "The slab's 3 methods with dispersion agree on the sign, and span 0.28 eV, or 35% of r²SCAN+rVV10's value."}, "held_by": "no bond or hydrogen bond, going by distances", "shortest_distances_Å": {"its Ru to an inhibitor's H": 3.15}, "height_of_its_Ru_above_the_undisturbed_layer's_highest_heavy_atom_Å": 3.1, "bader_charge_of_the_bound_molecule_e": 0.0}, "reactions": [{"sort": "scission of one of its C–H bonds", "equation": "Ru(EtCp)₂ → C₁₄H₁₇Ru* + H*, by C–H scission"}, {"sort": "scission of its Ru–EtCp bond", "equation": "Ru(EtCp)₂ → Ru(EtCp)* + EtCp*"}], "not_searched": ["No attack on the inhibitor was searched, since none of the usual sorts suits it and this precursor."], "rates": {"celsius": [150, 250, 350], "gas_pressure_Pa": 10, "log10_collisions_with_a_site_per_second": [4.2, 4.1, 4.1], "the_whole_molecule": {"vibrations": "estimated", "entropy_of_adsorption_J_per_mol_K_at_250_C_and_1_bar": -198, "desorption": {"log10_prefactor_per_second_at_250_C": 18.2, "arrhenius_activation_energy_eV_at_250_C": {"r²SCAN+rVV10": 0.7, "rev-vdW-DF2": 0.59, "optB88-vdW": 0.87}, "log10_rate_constant_per_second": {"r²SCAN+rVV10": [9.9, 11.5, 12.6], "rev-vdW-DF2": [11.2, 12.6, "at once"], "optB88-vdW": [7.9, 9.9, 11.2], "spread": [3.3, 2.7, null]}}, "log10_share_of_sites_taken_if_it_did_not_react": {"r²SCAN+rVV10": [-5.7, -7.4, -8.5], "rev-vdW-DF2": [-7.1, -8.5, -9.4], "optB88-vdW": [-3.7, -5.7, -7.1], "spread": [3.4, 2.8, 2.3]}}, "reactions": [{"equation": "Ru(EtCp)₂ → C₁₄H₁₇Ru* + H*, by C–H scission"}, {"equation": "Ru(EtCp)₂ → Ru(EtCp)* + EtCp*"}]}}, "on_the_layer_with_one_molecule_missing": {"the_layer_alone": {"room_above_the_roomiest_site_Å": 2.9, "work_function_eV": 3.51, "dipole_e_Å": 1.14}, "binding": {"value": {"quantity": "adsorption energy of the whole precursor, which is negative where it binds", "eV": {"r²SCAN+rVV10": -0.72, "optB88-vdW": -0.87, "rev-vdW-DF2": -0.62}, "agreement": "The slab's 3 methods with dispersion agree on the sign, and span 0.25 eV, or 35% of r²SCAN+rVV10's value."}, "held_by": "no bond or hydrogen bond, going by distances", "shortest_distances_Å": {"its C to an inhibitor's H": 2.54}, "height_of_its_Ru_above_the_undisturbed_layer's_highest_heavy_atom_Å": 2.6, "bader_charge_of_the_bound_molecule_e": -0.01}, "reactions": [{"sort": "scission of one of its C–H bonds", "equation": "Ru(EtCp)₂ → C₁₄H₁₇Ru* + H*, by C–H scission"}, {"sort": "scission of its Ru–EtCp bond", "equation": "Ru(EtCp)₂ → Ru(EtCp)* + EtCp*"}], "not_searched": ["No attack on the inhibitor was searched, since none of the usual sorts suits it and this precursor."], "rates": {"celsius": [150, 250, 350], "gas_pressure_Pa": 10, "log10_collisions_with_a_site_per_second": [4.2, 4.1, 4.1], "the_whole_molecule": {"vibrations": "estimated", "entropy_of_adsorption_J_per_mol_K_at_250_C_and_1_bar": -198, "desorption": {"log10_prefactor_per_second_at_250_C": 18.2, "arrhenius_activation_energy_eV_at_250_C": {"r²SCAN+rVV10": 0.61, "optB88-vdW": 0.76}, "log10_rate_constant_per_second": {"r²SCAN+rVV10": [11.0, 12.4, "at once"], "rev-vdW-DF2": [12.2, "at once", "at once"], "optB88-vdW": [9.1, 10.9, 12.1], "spread": [3.1, null, null]}}, "log10_share_of_sites_taken_if_it_did_not_react": {"r²SCAN+rVV10": [-6.8, -8.2, -9.2], "rev-vdW-DF2": [-8.1, -9.3, -10.1], "optB88-vdW": [-5.0, -6.8, -8.0], "spread": [3.1, 2.5, 2.1]}}, "reactions": [{"equation": "Ru(EtCp)₂ → C₁₄H₁₇Ru* + H*, by C–H scission"}, {"equation": "Ru(EtCp)₂ → Ru(EtCp)* + EtCp*"}]}}, "run_times": ["annealing of the layer with the learned potential PET-MAD and D3(BJ), 2 runs (148 to 163 atoms): 433 to 744 s each on 16 vCPUs (AMD EPYC).", "search for the precursor's poses on the layer with the learned potential PET-MAD and D3(BJ), 2 runs (181 to 196 atoms): 689 to 701 s each on 16 vCPUs (Intel Xeon).", "search for the precursor's reaction in the layer with the learned potential PET-MAD and D3(BJ), 4 runs (181 to 196 atoms): 1,697 to 3,083 s each on 16 vCPUs (AMD EPYC).", "r²SCAN+rVV10 relaxation of a molecule in the DFT code, with the learned potential PET-MAD choosing the steps (33 atoms): 253 s on 16 vCPUs (AMD EPYC).", "r²SCAN+rVV10 single point of a molecule in the DFT code, with a search for lower electronic states (33 atoms): 33 s on 16 vCPUs (AMD EPYC).", "r²SCAN+rVV10 relaxation, with the learned potential PET-MAD choosing the steps, 17 runs (148 to 196 atoms): 89 to 1,724 s each on 16 vCPUs (AMD EPYC, Intel Xeon).", "anneals by molecular dynamics, and relaxations with a learned potential, and not DFT, 8 runs (181 to 196 atoms): 73 to 237 s each on one shared H100.", "r²SCAN+rVV10 single point, with a search for lower electronic states, 11 runs (148 to 196 atoms): 1,071 to 4,258 s each on 16 vCPUs (AMD EPYC, Intel Xeon).", "r²SCAN+rVV10 search for a saddle in the DFT code, with the learned potential PET-MAD choosing the steps, 5 runs (181 to 196 atoms): 351 to 3,978 s each on 16 vCPUs (AMD EPYC, Intel Xeon).", "r²SCAN+rVV10 held relaxation, with the learned potential PET-MAD choosing the steps (196 atoms): 299 s on 16 vCPUs (AMD EPYC).", "rev-vdW-DF2 single point, with a search for lower electronic states, 11 runs (148 to 196 atoms): 500 to 1,912 s each on 16 vCPUs (AMD EPYC, Intel Xeon).", "optB88-vdW single point, with a search for lower electronic states, 11 runs (148 to 196 atoms): 594 to 2,339 s each on 16 vCPUs (AMD EPYC, Intel Xeon).", "rev-vdW-DF2 single point of a molecule in the DFT code, with a search for lower electronic states (33 atoms): 31 s on 16 vCPUs (Intel Xeon).", "optB88-vdW single point of a molecule in the DFT code, with a search for lower electronic states (33 atoms): 23 s on 16 vCPUs (AMD EPYC)."]}